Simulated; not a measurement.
{"formula": "MgRh6Zn5", "space_group": "Immm", "property": "optical response and colour of a metal", "method": {"name": "r²SCAN", "program": "dft", "known_error": "In our tests on 21 metals, its reflectance near 633 nm missed the measured one by 4 percentage points in the median, but by 19 to 28 in copper, TiN and AuAl₂, and in an earlier test by 38 in VN."}, "notes": ["The spectrum is that of independent particles, without local fields or spin–orbit coupling. The free electrons' damping isn't calculated, but taken as 0.1 eV. The transitions between bands are smeared by 0.1 eV, and their lifetimes, which would smooth peaks and dips, are left out.", "A reflectance is a flat surface's at normal incidence, and the colour is that of its mirror reflection in daylight. They and ε are means over polarisations. The film is free-standing and has that mean ε, and the sunlight is AM1.5G. The sphere is far smaller than the wavelength, and a value for a range is a mean over photon energy. The dip is the lowest clear local minimum from 390 to 750 nm, and its place is only rough.", "The lowest plasmon is taken as the first energy at which ε₁ rises through zero with an ε₂ under 2, or under 5 if that zero is sharp. The strongest peak of energy loss can lie far higher. Over 8 eV ε₁ often grazes zero, so the plasmon can be many eV wide, and another zero could have counted. Its energy hasn't been tested against measurement."], "values": {"unscreened_plasma_energy_of_free_electrons_eV": 6.41, "least_unscreened_plasma_energy_over_polarisations_eV": 6.29, "polarisation_of_plasmon_and_onset": "none, as they are those of the mean ε", "lowest_plasmon_eV": 16.0, "interband_onset_eV": null, "reflectance_percent": {"450 nm": 50, "550 nm": 45, "633 nm": 45, "650 nm": 48}, "permittivity_at_633_nm": {"ε1": -1.6, "ε2": 9.7}, "dip_in_reflectance": {"wavelength_nm": 590, "reflectance_percent": 44}, "interband_ε2": {"0.5 eV": 39, "0.75 eV": 21, "1 eV": 15, "1.25 eV": 10, "1.5 eV": 8.1, "2 eV": 9.6, "3 eV": 11, "5 eV": 4.9}, "plasmonic_quality_−ε1/ε2_at_633_nm": 0.16, "colour_CIELAB": {"L*": 74, "a*": 0, "b*": -5, "C*": 5}, "sunlight_absorbed_by_an_opaque_piece_percent": 34, "daylight_through_a_10_nm_film_percent": 34, "width_of_hyperbolic_range_eV": 0.0, "absorption_of_a_small_sphere_in_water_um2_per_um3": {"400 to 700 nm": 21, "700 to 1350 nm": 6.5}, "mean_interband_ε2_from_800_to_2500_nm": 17}, "structure": {"cell": {"a": 4.244, "b": 6.006, "c": 12.724}, "sites": [["Mg", "2a", 0, 0, 0], ["Rh", "4h", 0, 0.2409, 0.5], ["Rh", "8l", 0, 0.2546, 0.1696], ["Zn", "2d", 0.5, 0, 0.5], ["Zn", "4i", 0, 0, 0.3323], ["Zn", "4j", 0.5, 0, 0.1626]], "relaxed_in": "r²SCAN", "starting_structure": "a calculated one from the Alexandria database"}, "ground_state": {"method": "r²SCAN", "program": "dft", "energy_above_hull_meV_per_atom": 0, "magnetic_order": "none"}, "notes_on_the_results": {"notes": ["The free electrons' plasma energy is 6.41 eV (6.6 along a, 6.3 along b and 6.3 along c). The mean ε₁ first rises through zero at 2.08 eV, but with an ε₂ of 11 that is too damped to count as a plasmon. The lowest zero that is sharp, or has little loss, is the plasmon at 16.00 eV.", "Up to 8 eV, the mean ε₂ of the transitions between bands has local peaks of 14 at 2.4 eV and 7.9 at 5.6 eV. It is already over 1 at 0.3 eV, the lowest energy that is looked at, so no onset is given. A clear window, in which it stays under 1 just above the plasmon, is looked for only where the plasmon lies under 5 eV.", "Between 0.5 and 5 eV, a small sphere of it in water absorbs with its most prominent peak at 4.37 eV, where its cross-section for each volume is 71 μm² per μm³ and ε is −0.94 + 5.3i. The sphere's plasmon needs ε₁ near −3.5 and a small ε₂.", "From 6.13 eV to 6.30 eV, ε₁ is negative for one polarisation and positive for another. But to count as hyperbolic it has to be larger in size than ε₂ in both, and no such range is 0.05 eV wide. Within that stretch it comes nearest at 6.20 eV, where ε is 0.07 + 4.6i along a, −0.26 + 4.8i along b and 0.27 + 4.7i along c."]}, "run_times": {"this_property": ["r²SCAN single point with independent-particle optics (12 atoms, 432 k-points, 170 bands, k·p interpolation between the k-points): 6.0 min on 4 vCPUs (AMD EPYC)."]}}